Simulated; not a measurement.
{"formula": "Mg2Pd6Au", "space_group": "P4_2/mnm", "property": "relaxed structure and formation energy", "method": {"name": "r²SCAN", "program": "dft", "known_error": "On alloys and other crystals with few anions or none in our tests, it missed measured formation enthalpies by 0.05 eV per atom and volumes by 1.5% on average. Its competing phases and elements may have used any of our builds. Put on one zero, their energies agreed within 0.13 meV per atom in nine of ten, but about one magnetic run in fifty ended in another state."}, "notes": ["A learned potential took the relaxation's first steps, and DFT finished it. No distortion of lower symmetry was looked for, except any that an order of spins or orbitals brings, so the crystal may be unstable against one.", "The values with spin–orbit coupling rest on a further run, with no atom moved. All the others leave it out.", "The hull is built from a list of measured and predicted phases of these elements, in the same method. Most of those were relaxed by a learned potential and then loosely by DFT, which in a few left the potential's cell as it was.", "In our tests the cohesive energies of 22 transition metals missed by 0.4 eV per atom on average, and a compound carries its elements' errors in proportion.", "The states at the Fermi level are averaged over about 0.1 eV.", "A label such as Pd1 counts that element's sites, in the structure's order.", "The formation energy is relative to hcp Mg, fcc Pd (ferromagnetic in r²SCAN, unlike the real metal; the moments lower that metal by about 10 meV per Pd atom) and fcc Au.", "Our list of phases has no other structure of this formula, so none was compared."], "values": {"formation_energy_eV_per_atom": -0.456, "energy_above_hull_meV_per_atom": 0, "cohesive_energy_eV_per_atom": 3.95, "band_gap_eV": 0.0, "states_at_fermi_level_per_eV_per_atom": 0.43, "unenhanced_sommerfeld_coefficient_mJ_per_K2_per_mol_of_atoms": 1.02, "density_g_per_cm3": 10.55, "volume_Å3_per_atom": 15.46, "magnetic_order": "none", "formation_energy_with_spin_orbit_eV_per_atom": -0.457, "band_gap_with_spin_orbit_eV": 0.0, "states_at_fermi_level_with_spin_orbit_per_eV_per_atom": 0.42, "dimensions_of_bonding": 3, "is_polar": false, "nearest_neighbours_Å": {"Mg–Pd": 2.73, "Pd–Au": 2.79}, "neighbours": {"Mg": "10 Pd (2 at 2.73, 4 at 2.79 and 4 at 2.81 Å) and 2 Au at 2.85 Å [cuboctahedron]", "Pd1": "2 Au at 2.79 Å, 6 Pd (2 at 2.79 and 4 at 2.82 Å) and 4 Mg at 2.79 Å [cuboctahedron]", "Pd2": "3 Mg (1 at 2.73 and 2 at 2.81 Å), 8 Pd (1 at 2.74, 5 at 2.79 and 2 at 2.82 Å) and 1 Au at 2.79 Å [cuboctahedron]", "Au": "8 Pd at 2.79 Å and 4 Mg at 2.85 Å [cuboctahedron]"}, "lowest_mixture_of_other_formulas": [{"formula": "MgPd2Au", "space_group": "P4/mmm", "share_of_atoms": 0.444, "formation_energy_eV_per_atom": -0.541, "structure_is_from": "OQMD"}, {"formula": "MgPd5", "space_group": "Cmmm", "share_of_atoms": 0.333, "formation_energy_eV_per_atom": -0.334, "structure_is_from": "Alexandria"}, {"formula": "MgPd3", "space_group": "I4/mmm", "share_of_atoms": 0.222, "formation_energy_eV_per_atom": -0.471, "structure_is_from": "the Materials Project"}], "energy_above_that_mixture_meV_per_atom": 0}, "structure": {"cell": {"a": 8.31, "c": 4.029}, "sites": [["Mg", "4f", 0.3281, 0.3281, 0], ["Pd", "4g", 0.3363, 0.6637, 0], ["Pd", "8i", 0.0009, 0.6648, 0], ["Au", "2a", 0, 0, 0]], "relaxed_in": "r²SCAN", "before_relaxation": {"source": "a calculated one from the Alexandria database", "space_group": "P4_2/mnm", "cell": {"a": 8.36, "c": 4.096}, "sites": [["Mg", "4f", 0.3265, 0.3265, 0], ["Pd", "4g", 0.3376, 0.6624, 0], ["Pd", "8i", 0.0029, 0.6648, 0], ["Au", "2a", 0, 0, 0]]}}, "notes_on_the_results": {"notes": ["The relaxed crystal is itself among the listed phases, one from Alexandria.", "No lower state came from starting with parallel spins."]}, "run_times": {"relaxation_and_ground_state": ["The learned potential PET-MAD, first guess at the structure, which DFT may not use (18 atoms): 19 s on 4 vCPUs (AMD EPYC).", "r²SCAN single point, 5 runs (18 atoms): from 8 s (108 k-points, light settings) to 49 s (108 k-points, spin-polarised, light settings) on 4 vCPUs, summing to 2.6 min.", "r²SCAN relaxation (18 atoms, 160 k-points, 5 steps): 8 s on 16 vCPUs (AMD EPYC).", "r²SCAN single point with band energies (18 atoms, 160 k-points, bands at 103 k-points): 22 s on 16 vCPUs (Intel Xeon).", "r²SCAN single point with density of states (18 atoms, 64 k-points, 512-point k-mesh for the density of states): 9 s on 16 vCPUs (AMD EPYC).", "r²SCAN+SOC single point with density of states (18 atoms, 64 k-points, 512-point k-mesh for the density of states): 32 s on 16 vCPUs (AMD EPYC).", "Together these used 31 vCPU-minutes."]}}